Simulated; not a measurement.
{"formula": "LaCu", "space_group": "Cmcm", "property": "orbital make-up of the electronic states", "method": {"name": "r²SCAN, with Löwdin's projections of the states", "program": "our DFT code", "known_error": "In our tests on 61 crystals, our DFT code and VASP agreed within 0.05 eV on a centre and 1 point on a share nine times in ten, but another choice of orbitals often changes a share by 10 to 60% of itself, and typically moves a centre by 0.1 eV, or by 0.3 for an early metal's d and 0.7 for a metal's p."}, "notes": ["Our DFT code projects the states on free atoms' orbitals, made orthogonal by Löwdin's method, and our own script averages over energy, so counts and shares are approximate.", "A shell's centre is the mean energy of the middle 80% of its filled states, over all its element's atoms, and its marks are the means around their 10% and 90% points. Its count includes its share of the bonds, so a formally empty shell has one too.", "Energies are from the Fermi level, and states are counted down to −12 eV, or −17 for La 5d. A shell may have gaps between its marks, so its centre is a mean and needn't be a level. Weight in a distant band can pull a mark far out, and the centre too.", "Densities of states are of both spins, and are converged to about 5%, except beside narrow peaks and in dips. Those at the Fermi level are averaged over about 0.1 eV, so beside a steep edge they take in its tail.", "The rest of the states lies in shells that aren't named, such as most elements' outer s, or in no orbital, as between the atoms. Most metals' empty p shells aren't projected on, so their neighbours' counts and shares take in part of that weight.", "The d shell of La is wide enough to take in part of the neighbours' states, so its weight in the filled states and at the Fermi level can be too high.", "The f shell of La is empty in the free atom, so its count is mixed in from other states, and its weight in the filled states and at the Fermi level depends much on the projection."], "caution": "The crystal's structure or ground state is in some doubt; see the notes after the results.", "structure": {"cell": {"a": 4.049, "b": 10.748, "c": 4.59}, "sites": [["La", "4c", 0, 0.1412, 0.25], ["Cu", "4c", 0, 0.4386, 0.25]], "relaxed_in": "r²SCAN", "starting_structure": "a calculated one from the Alexandria database"}, "values": {"filled_shells": {"La 5d": {"electrons_per_atom": 2.4, "centre_eV": -1.69, "lower_mark_eV": -4.0, "upper_mark_eV": -0.2}, "La 4f": {"electrons_per_atom": 0.1, "centre_eV": -1.54, "lower_mark_eV": -3.7, "upper_mark_eV": -0.1}, "Cu 3d": {"electrons_per_atom": 9.7, "centre_eV": -3.26, "lower_mark_eV": -3.7, "upper_mark_eV": -2.7}}, "states_at_the_fermi_level_per_eV_per_atom": 0.75, "mean_states_per_eV_per_atom_in_ranges_from_the_fermi_level": {"−1.5 to 0 eV": 0.65, "−0.3 to 0 eV": 0.77, "0 to 0.3 eV": 0.88, "0 to 1.5 eV": 1.22}, "shares_at_the_fermi_level_percent": {"La 5d": 70, "La 4f": 7, "Cu 3d": 4, "the rest": 19}, "states_at_the_fermi_level_per_eV_per_atom_of_its_element": {"La 5d": 1.04, "La 4f": 0.11, "Cu 3d": 0.065}}, "ground_state": {"method": "r²SCAN", "program": "our DFT code", "energy_above_hull_meV_per_atom": 14, "magnetic_order": "ferromagnetic", "kind_of_order_is_decided_in_this_method": false}, "notes_on_the_results": {"notes": ["Within 1.5 eV of the Fermi level the density of states, per eV and atom and averaged over about 0.1 eV, is highest (1.90) at +0.90 eV. It stays above half of that from +0.23 to +1.33 eV. Within 1.5 eV of the Fermi level it is lowest (0.16) at the lower end of that range.", "The remaining notes are on the crystal's structure and ground state.", "The crystal lies 14 meV per atom above another structure of this formula, one from the Materials Project in space group Pnma.", "The magnetic order is undecided, since the lowest states are too close to rank with confidence. DFT often gives a metal weak moments that the real one lacks, so this one's may not be real."]}, "run_times": {"this_property": ["Our DFT code, r²SCAN single point with density of states (4 atoms, 648 k-points, 4,046-point k-mesh for the density of states, spin-polarised): 42 s on 16 vCPUs (AMD EPYC)."]}}